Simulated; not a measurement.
{"formula": "Hg4TeSeS2", "space_group": "I-42m", "property": "a calculation that gave no result", "of": {"calculation": "a core-hole calculation", "settings": {"element": "Hg", "functional": "hse06"}}, "method": {"name": "a core-hole calculation in HSE06, for the crystal as relaxed in r²SCAN+rVV10", "program": "dft"}, "caution": "The crystal's structure or ground state is in some doubt; see the notes after the results.", "structure": {"cell": {"a": 6.117, "c": 12.222}, "sites": [["Hg", "8i", 0.2406, 0.2406, 0.3649], ["Te", "2a", 0, 0, 0], ["Se", "2b", 0, 0, 0.5], ["S", "4d", 0, 0.5, 0.25]], "relaxed_in": "r²SCAN+rVV10", "starting_structure": "a calculated one from the Alexandria database"}, "ground_state": {"method": "r²SCAN+rVV10", "program": "dft", "energy_above_hull_meV_per_atom": 45, "magnetic_order": "none"}, "notes_on_the_results": {"notes": ["The supercell needed more memory than a run is given here.", "The remaining notes are on the crystal's structure and ground state.", "The ground state's bands, in r²SCAN+rVV10, touch or overlap only slightly, and that functional can close a real gap."]}, "run_times": {"this_calculation": ["HSE06 single point (8 atoms, 128 k-points): 39 s on 16 vCPUs (AMD EPYC).", "HSE06 ΔSCF core-level binding energy from a ground state and a spin-polarised core-hole run, out of memory (64 atoms, 16 k-points): 2.7 min on 32 vCPUs (AMD EPYC).", "Together these used 96 vCPU-minutes."]}}